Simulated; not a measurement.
{"formula": "PbCd(SeO3)2", "space_group": "R-3", "property": "spin–orbit splittings at the band edges", "method": {"name": "r²SCAN with spin–orbit coupling", "program": "dft", "known_error": "In our tests on 11 semiconductors with no atom heavier than tellurium, r²SCAN's split-off energies were typically 5% under the measured ones (in Carrier and Wei, arXiv:cond-mat/0403409), while its gaps are usually too narrow, and its spin splittings have had only one test against measurement (Sakano et al., arXiv:1205.3005)."}, "notes": ["The bands, and so the gap, were made self-consistent with spin–orbit coupling, with no atom moved.", "The crystal has an inversion, which with time reversal keeps every level twofold, so no band's spins are split.", "Coordinates of k are in the reciprocal axes of the conventional cell.", "The remaining notes are on the crystal's structure and ground state.", "The gap in r²SCAN is typically 20 to 30% too narrow, by our tests.", "With spin–orbit coupling a gap in r²SCAN is usually too narrow, so it needn't be nearer the real one than the gap without."], "values": {"r²SCAN_gap_without_the_coupling_eV": 3.55, "r²SCAN_gap_with_the_coupling_eV": 3.09, "valence_top_at": "near k = (0, 0, 1)", "conduction_bottom_at": "Γ", "valence_spin_splitting_meV": 0, "valence_spin_splitting_coefficient_α_eV_Å": 0, "conduction_spin_splitting_meV": 0, "conduction_spin_splitting_coefficient_α_eV_Å": 0}, "structure": {"cell": {"a": 5.537, "c": 17.45}, "sites": [["Pb", "3a", 0, 0, 0], ["Cd", "3b", 0, 0, 0.5], ["Se", "6c", 0, 0, 0.2073], ["O", "18f", 0.0331, 0.4125, 0.9152]], "relaxed_in": "r²SCAN", "starting_structure": "a calculated one from the Alexandria database"}, "ground_state": {"method": "r²SCAN", "program": "dft", "energy_above_hull_meV_per_atom": 61, "magnetic_order": "none"}, "notes_on_the_results": {"notes": ["Without the coupling, the conduction edge at Γ has three levels within 1.15 eV. With it, the second pair of levels there lies 1.31 eV higher than the first, and the third 1.69 eV higher. The closest fit to one threefold level has a split-off energy of 1.00 eV. That doesn't count as a value, since levels so far apart may be unrelated, and fit by chance.", "Without the coupling, the valence edge isn't a threefold level that lies clear of the other bands, so it gets no split-off energy."]}, "run_times": {"this_property": ["r²SCAN+SOC single point with band energies (10 atoms, 4×4×4 k-mesh, with a search for the band edges over many further k-points): 6 s on 16 vCPUs (Intel Xeon)."]}}